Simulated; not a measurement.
{"formula": "Ca2Mg2GeSi", "space_group": "P4mm", "property": "point defect", "of": {"defect": "Ca on Mg's site"}, "method": {"name": "r²SCAN supercell at one k-point, searched from several starting structures in PBEsol, corrected for its size, and set against HSE06's band edges", "program": "VASP 6.6.1, with our DFT code for the band edges and the permittivity, and pydefect 0.10.1 for the correction"}, "notes": ["Charges from +2 to −2 were calculated, in a supercell of 48 atoms whose images lie 11.4 Å apart. There, at one mean-value k-point, away from Γ, VASP relaxed 13 defect structures with PBEsol, and then, with r²SCAN, the best at each charge that the defect held. A relaxation stops, often at its first step in the second functional, once it is predicted to gain under 4 meV more in the first or 8 meV in the second, and that gain is counted. One that runs out of steps may have up to 50 meV left. The size correction (after Kumagai and Oba) uses a static permittivity of 23 to 27 by axis, from our DFT code's perturbation theory with r²SCAN. That functional gives this crystal a direct gap of only 0.32 eV, so the permittivity is a rough one, from a coarse k-mesh that avoids the points of high symmetry.", "An electron that might trap itself beside it wasn't sought. Only the nearest neighbours are listed, so longer bonds may be left out."], "caution": "The crystal's structure or ground state is in some doubt; see the notes after the results.", "values": {"host_band_gap_eV": 0.5, "stable_charges": [0], "transition_levels": [], "formation_energy_with_fermi_level_at_valence_band_top_eV": {"0": 0.66}, "formation_energy_with_fermi_level_in_mid_gap_eV": 0.66, "growth_for_these_energies": {"favours_the_defect": "most", "chemical_potentials_from_elements_at_0_K_eV": {"Ca": -0.26, "Mg": -0.07}, "in_equilibrium_with": ["the phases into which the crystal would decompose, in its place", "solid CaMgGe from the Materials Project", "solid Ca₂Ge from the Materials Project"]}, "opposite_growth": {"chemical_potentials_from_elements_at_0_K_eV": {"Ca": -0.9, "Mg": 0.0}, "in_equilibrium_with": ["the phases into which the crystal would decompose, in its place", "solid CaMgSi from the Materials Project", "solid Mg₂Si from the Materials Project"], "adds_to_formation_energy_eV": 0.71}}, "structure": {"cell": {"a": 4.391, "c": 7.295}, "sites": [["Ca", "1a", 0, 0, 0], ["Ca", "1b", 0.5, 0.5, 0.3086], ["Mg", "2c", 0.5, 0, 0.6554], ["Ge", "1a", 0, 0, 0.4214], ["Si", "1b", 0.5, 0.5, 0.8853]], "relaxed_in": "r²SCAN", "starting_structure": "a calculated one from the Open Quantum Materials Database"}, "ground_state": {"method": "r²SCAN", "program": "our DFT code", "energy_above_hull_meV_per_atom": 24, "magnetic_order": "none"}, "notes_on_the_results": {"notes": ["Aligned by the mean electrostatic potential, HSE06's valence-band top lies 0.16 eV below r²SCAN's, and its conduction-band bottom 0.06 eV above r²SCAN's, whose gap is 0.28 eV with the supercell's settings. Unless it is said below, a deep level stays put while those edges move, so its depth changes by that edge's shift.", "The defect is neutral at every Fermi level, with no level in the gap.", "At a charge of 0, it has 2 Ge at 2.85 Å, 2 Si at 2.85 Å, 4 Mg at 3.15 Å and 4 Ca at 3.41 Å, where Mg had 2 Si at 2.76 Å, 2 Ge at 2.78 Å, 4 Mg at 3.10 Å and 4 Ca at 3.34 Å.", "These energies put the crystal 24 meV per atom above its competing phases of other formulas, which is within the functional's error, so it is taken as level with them, which narrows the chemical potentials' range or fixes them.", "The remaining notes are on the crystal's structure and ground state.", "In r²SCAN, a gap as narrow as this crystal's is often half the real one, or less."], "on_the_method": {"known_error": "This sort of defect wasn't checked systematically, but donors' levels deeper than 0.1 eV were 0.4 eV from measured ones on average, and anion vacancies' 0.6 eV; formation energies were 0.5 eV off for Schottky and Frenkel pairs, nearly all in halides, and a like calculation of neutral oxygen vacancies was 0.8 eV off."}}, "run_times": {"this_property": ["Our DFT code, r²SCAN single point (6 atoms, 64 k-points): 7 s on 4 vCPUs (Intel Xeon).", "Our DFT code, HSE06 single point with band energies, 6 runs (6 atoms, 108 k-points): from 31 s (bands at 4 k-points) to 97 s (bands at 6 k-points) on 16 vCPUs, summing to 6.1 min.", "Our DFT code, r²SCAN single point with band energies (6 atoms, 128 k-points, bands at 4 k-points): 9 s on 4 vCPUs (Intel Xeon).", "Our DFT code, r²SCAN DFPT permittivity and Born charges with their ground state (6 atoms, 75 k-points): 3.2 min on 4 vCPUs (Intel Xeon).", "Our DFT code, r²SCAN DFPT Γ-point phonons with their ground state (6 atoms, 75 k-points): 10 min on 4 vCPUs (Intel Xeon).", "pydefect, finite-size charge corrections, 11 runs: 2 s each on 4 vCPUs, summing to 22 s.", "Its runs, timed or not, include those on the perfect crystal, and any on an element, but not those behind its hull of competing phases."]}}